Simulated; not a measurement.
{"formula": "MgV4O10", "space_group": "Amm2", "property": "infrared spectrum", "method": {"name": "r²SCAN+U (U = 1 eV on V), from the harmonic vibrations at Γ and the Born charges, with those charges from Berry phases, and with the electronic permittivity in HSE06", "program": "dft", "known_error": "In our tests of r²SCAN on 200 measured infrared and Raman lines of 41 crystals, half of the frequencies were within 1.6% and nine in ten within 7%, soft ones worst, but no intensity was compared with a measurement; none of those tests was on a magnet."}, "notes": ["In our tests HSE06's electronic permittivity was 5% below the measured one in MnO, and 7 to 25% below PBEsol+U's in four oxides.", "By symmetry, the optical modes are 6A2, seen in Raman spectra alone; and 14A1 + 14B1 + 8B2, seen in both Raman and infrared spectra.", "Only a few kinds of bond are examined in naming a mode's motion, so it may also stretch others.", "The magnetic order has less symmetry than the atoms, and the modes are averaged over its domains, so any splitting that it causes is left out.", "The lines are at their harmonic, transverse frequencies. Stability away from Γ wasn't calculated. Intensities are areas, averaged over directions and for a mole of the formula as it's written. A relative one has the largest as 100, and is null where symmetry forbids the line. Brackets give the direction of the field that is absorbed. Only the main shares of the kinetic energy are given.", "The remaining notes are on the crystal's structure and ground state.", "r²SCAN+U can choose the wrong magnetic order, or give one to a crystal that really has none.", "A U can give moments to a compound with one d electron that really has none, as it does the metal SrVO₃, and VO₂, whose ions really pair."], "structure": {"cell": {"a": 11.167, "b": 3.605, "c": 10.057}, "sites": [["Mg", "2a", 0, 0, 0], ["V", "4c", 0.1509, 0, 0.3076], ["V", "4c", 0.3514, 0, 0.9044], ["O", "2a", 0, 0, 0.4083], ["O", "2b", 0.5, 0, 0.8393], ["O", "4c", 0.1218, 0, 0.1491], ["O", "4c", 0.1735, 0, 0.8719], ["O", "4c", 0.3201, 0, 0.3559], ["O", "4c", 0.3669, 0, 0.0589]], "relaxed_in": "r²SCAN+U (U = 1 eV on V)", "starting_structure": "a calculated one from the Alexandria database"}, "values": {"infrared_active_lines": 36, "strongest_line_cm-1": 543, "its_intensity_km_per_mol": 4609, "total_intensity_km_per_mol": 14971, "highest_polar_longitudinal_frequency_cm-1": 1121, "lines": [{"frequency_cm-1": 76, "symmetry": "B1 (∥ a)", "relative_intensity": 0, "raman_active": true, "kinetic_energy": "V 50%, O 48%"}, {"frequency_cm-1": 78, "symmetry": "A2", "relative_intensity": null, "raman_active": true, "kinetic_energy": "V 59%, O 41%"}, {"frequency_cm-1": 92, "symmetry": "A1 (∥ c)", "relative_intensity": 0, "raman_active": true, "kinetic_energy": "O 48%, V 45%"}, {"frequency_cm-1": 131, "symmetry": "A2", "relative_intensity": null, "raman_active": true, "kinetic_energy": "O 79%, V 21%"}, {"frequency_cm-1": 131, "symmetry": "B2 (∥ b)", "relative_intensity": 4, "raman_active": true, "kinetic_energy": "O 51%, V 42%"}, {"frequency_cm-1": 144, "symmetry": "B1 (∥ a)", "relative_intensity": 0, "raman_active": true, "kinetic_energy": "O 52%, V 46%"}, {"frequency_cm-1": 167, "symmetry": "A1 (∥ c)", "relative_intensity": 0, "raman_active": true, "kinetic_energy": "O 69%, V 30%"}, {"frequency_cm-1": 173, "symmetry": "B1 (∥ a)", "relative_intensity": 4, "raman_active": true, "kinetic_energy": "O 52%, Mg 33%"}, {"frequency_cm-1": 203, "symmetry": "B2 (∥ b)", "relative_intensity": 1, "raman_active": true, "kinetic_energy": "O 91%"}, {"frequency_cm-1": 224, "symmetry": "B1 (∥ a)", "relative_intensity": 0, "raman_active": true, "kinetic_energy": "O 68%, V 30%"}, {"frequency_cm-1": 233, "symmetry": "A2", "relative_intensity": null, "raman_active": true, "kinetic_energy": "O 59%, V 41%"}, {"frequency_cm-1": 236, "symmetry": "B2 (∥ b)", "relative_intensity": 3, "raman_active": true, "kinetic_energy": "O 67%, Mg 30%"}, {"frequency_cm-1": 243, "symmetry": "A1 (∥ c)", "relative_intensity": 0, "raman_active": true, "kinetic_energy": "O 62%, V 38%"}, {"frequency_cm-1": 269, "symmetry": "B2 (∥ b)", "relative_intensity": 12, "raman_active": true, "kinetic_energy": "O 69%, V 31%"}, {"frequency_cm-1": 272, "symmetry": "A2", "relative_intensity": null, "raman_active": true, "kinetic_energy": "O 50%, V 50%"}, {"frequency_cm-1": 279, "symmetry": "A1 (∥ c)", "relative_intensity": 4, "raman_active": true, "kinetic_energy": "O 58%, Mg 38%"}, {"frequency_cm-1": 285, "symmetry": "B2 (∥ b)", "relative_intensity": 0, "raman_active": true, "kinetic_energy": "V 38%, O 34%, Mg 28%"}, {"frequency_cm-1": 296, "symmetry": "B1 (∥ a)", "relative_intensity": 9, "raman_active": true, "kinetic_energy": "O 55%, Mg 25%, V 20%"}, {"frequency_cm-1": 320, "symmetry": "A1 (∥ c)", "relative_intensity": 0, "raman_active": true, "kinetic_energy": "O 91%"}, {"frequency_cm-1": 335, "symmetry": "B1 (∥ a)", "relative_intensity": 3, "raman_active": true, "kinetic_energy": "O 63%, Mg 25%"}, {"frequency_cm-1": 353, "symmetry": "A1 (∥ c)", "relative_intensity": 1, "raman_active": true, "kinetic_energy": "O 81%"}, {"frequency_cm-1": 361, "symmetry": "B1 (∥ a)", "relative_intensity": 2, "raman_active": true, "kinetic_energy": "O 56%, V 44%"}, {"frequency_cm-1": 412, "symmetry": "A1 (∥ c)", "relative_intensity": 2, "raman_active": true, "kinetic_energy": "O 57%, V 31%"}, {"frequency_cm-1": 420, "symmetry": "B1 (∥ a)", "relative_intensity": 14, "raman_active": true, "kinetic_energy": "O 68%, V 31%"}, {"frequency_cm-1": 426, "symmetry": "A1 (∥ c)", "relative_intensity": 2, "raman_active": true, "kinetic_energy": "O 56%, Mg 26%, V 18%"}, {"frequency_cm-1": 468, "symmetry": "B1 (∥ a)", "relative_intensity": 54, "raman_active": true, "kinetic_energy": "O 79%, V 21%"}, {"frequency_cm-1": 496, "symmetry": "A1 (∥ c)", "relative_intensity": 4, "raman_active": true, "kinetic_energy": "O 66%, V 34%"}, {"frequency_cm-1": 527, "symmetry": "A1 (∥ c)", "relative_intensity": 0, "raman_active": true, "kinetic_energy": "O 90%"}, {"frequency_cm-1": 528, "symmetry": "B2 (∥ b)", "relative_intensity": 13, "raman_active": true, "kinetic_energy": "O 73%, Mg 24%"}, {"frequency_cm-1": 536, "symmetry": "B1 (∥ a)", "relative_intensity": 21, "raman_active": true, "kinetic_energy": "O 91%"}, {"frequency_cm-1": 537, "symmetry": "A1 (∥ c)", "relative_intensity": 2, "raman_active": true, "kinetic_energy": "O 63%, V 37%"}, {"frequency_cm-1": 538, "symmetry": "A2", "relative_intensity": null, "raman_active": true, "kinetic_energy": "O 78%, V 22%"}, {"frequency_cm-1": 543, "symmetry": "B2 (∥ b)", "relative_intensity": 100, "raman_active": true, "kinetic_energy": "O 81%, V 19%"}, {"frequency_cm-1": 635, "symmetry": "B1 (∥ a)", "relative_intensity": 5, "raman_active": true, "kinetic_energy": "O 89%"}, {"frequency_cm-1": 655, "symmetry": "A1 (∥ c)", "relative_intensity": 0, "raman_active": true, "kinetic_energy": "O 65%, V 35%"}, {"frequency_cm-1": 674, "symmetry": "A2", "relative_intensity": null, "raman_active": true, "kinetic_energy": "O 92%"}, {"frequency_cm-1": 676, "symmetry": "B2 (∥ b)", "relative_intensity": 0, "raman_active": true, "kinetic_energy": "O 93%"}, {"frequency_cm-1": 850, "symmetry": "B1 (∥ a)", "relative_intensity": 23, "raman_active": true, "kinetic_energy": "O 85%", "motion": "stretches V–O"}, {"frequency_cm-1": 975, "symmetry": "B1 (∥ a)", "relative_intensity": 2, "raman_active": true, "kinetic_energy": "O 77%, V 23%", "motion": "stretches V–O"}, {"frequency_cm-1": 1007, "symmetry": "A1 (∥ c)", "relative_intensity": 28, "raman_active": true, "kinetic_energy": "O 77%, V 23%", "motion": "stretches V–O"}, {"frequency_cm-1": 1084, "symmetry": "B1 (∥ a)", "relative_intensity": 0, "raman_active": true, "kinetic_energy": "O 75%, V 25%", "motion": "stretches V–O"}, {"frequency_cm-1": 1095, "symmetry": "A1 (∥ c)", "relative_intensity": 8, "raman_active": true, "kinetic_energy": "O 74%, V 25%", "motion": "stretches V–O"}]}, "ground_state": {"method": "r²SCAN+U", "program": "dft", "energy_above_hull_meV_per_atom": 67, "magnetic_order": "antiferromagnetic"}, "notes_on_the_results": {"notes": ["The Born charges, as means over directions and each element's atoms, are 2.50 for Mg, 4.05 for V and −1.87 for O. A line's dipole needn't follow from the mean Born charges, since their principal values run from 1.81 to 2.89 for Mg, from 2.35 to 5.76 for V and from −5.56 to −0.39 for O.", "The remaining notes are on the crystal's structure and ground state.", "Another structure of this formula, one from the Materials Project in space group P-1, lies 47 meV per atom below the crystal."]}, "run_times": {"this_property": ["r²SCAN+U finite-difference Γ-point phonons with their ground state (30 atoms, 96 k-points, spin-polarised): 58 min on 16 vCPUs (AMD EPYC).", "r²SCAN+U single point with Berry-phase polarisation, 49 runs (30 atoms, 140 k-points, spin-polarised): 66 s to 2.7 min each on 16 vCPUs, summing to 80 min.", "HSE06 single point (30 atoms, 24 k-points, spin-polarised): 9.1 min on 16 vCPUs (AMD EPYC).", "HSE06 DFPT permittivity and Born charges with their ground state (30 atoms, 24 k-points, further k-points of its own for the field's response, spin-polarised): 15 min on 32 vCPUs (AMD EPYC).", "Together these used 47 vCPU-hours."]}}